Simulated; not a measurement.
{"formula": "C10H12N4O", "space_group": "P2/c", "property": "electric field gradients and quadrupole couplings", "method": {"name": "r²SCAN+rVV10", "program": "dft", "known_error": "In our tests on 74 crystals, 83 quadrupole couplings of various elements lay typically 10% from the measured ones, and within 25% four times in five, though small ones can be far off."}, "notes": ["The gradients are for atoms at rest. Vzz is the tensor's principal value of largest size. A coupling is the size of eQVzz/h, for the isotope's tabulated quadrupole moment Q (Stone, IAEA, INDC(NDS)-0833, 2021). A site's number counts its element's sites in the structure's order.", "Our tests had no ²H, and no ¹⁴N in a molecule. Where water or a CH₃, NH₃ or NH₄ group turns, a measured coupling is an average, and can be far smaller."], "caution": "Some of these results are doubtful; see the notes after them.", "values": {"sites": {"C1": {"Vzz_1e21_V_per_m2": 3.04, "asymmetry": 0.32}, "C2": {"Vzz_1e21_V_per_m2": -1.97, "asymmetry": 0.72}, "C3": {"Vzz_1e21_V_per_m2": -2.45, "asymmetry": 0.2}, "C4": {"Vzz_1e21_V_per_m2": 2.07, "asymmetry": 0.13}, "C5": {"Vzz_1e21_V_per_m2": 1.6, "asymmetry": 0.18}, "H1": {"Vzz_1e21_V_per_m2": 3.13, "asymmetry": 0.12, "isotope": "2H", "quadrupole_coupling_size_MHz": 0.216, "highest_NQR_line_MHz": 0.169}, "H2": {"Vzz_1e21_V_per_m2": 2.78, "asymmetry": 0.15, "isotope": "2H", "quadrupole_coupling_size_MHz": 0.192, "highest_NQR_line_MHz": 0.151}, "H3": {"Vzz_1e21_V_per_m2": 2.69, "asymmetry": 0.06, "isotope": "2H", "quadrupole_coupling_size_MHz": 0.186, "highest_NQR_line_MHz": 0.142}, "H4": {"Vzz_1e21_V_per_m2": 2.9, "asymmetry": 0.08, "isotope": "2H", "quadrupole_coupling_size_MHz": 0.2, "highest_NQR_line_MHz": 0.154}, "H5": {"Vzz_1e21_V_per_m2": 3.0, "asymmetry": 0.06, "isotope": "2H", "quadrupole_coupling_size_MHz": 0.207, "highest_NQR_line_MHz": 0.159}, "H6": {"Vzz_1e21_V_per_m2": 3.01, "asymmetry": 0.07, "isotope": "2H", "quadrupole_coupling_size_MHz": 0.208, "highest_NQR_line_MHz": 0.159}, "O": {"Vzz_1e21_V_per_m2": -12.2, "asymmetry": 0.87, "isotope": "17O", "quadrupole_coupling_size_MHz": 7.55, "highest_NQR_line_MHz": 2.04}, "N1": {"Vzz_1e21_V_per_m2": -8.27, "asymmetry": 0.5, "Vzz_axis": "at 41° to its shortest bond (to C)", "isotope": "14N", "quadrupole_coupling_size_MHz": 4.09, "highest_NQR_line_MHz": 3.58}, "N2": {"Vzz_1e21_V_per_m2": -4.3, "asymmetry": 0.57, "Vzz_axis": "at 89° to the line to its nearest atom, an H", "isotope": "14N", "quadrupole_coupling_size_MHz": 2.13, "highest_NQR_line_MHz": 1.9}}}, "structure": {"cell": {"a": 11.871, "b": 6.38, "c": 6.63, "beta": 105.06}, "sites": [["C", "4g", 0.1424, 0.0195, 0.0018], ["C", "4g", 0.2298, 0.1584, 0.9718], ["C", "4g", 0.3085, 0.4458, 0.8745], ["C", "4g", 0.3486, 0.1196, -0.0001], ["C", "4g", 0.3981, 0.3009, 0.9392], ["H", "4g", 0.0123, 0.3107, 0.1403], ["H", "4g", 0.1275, 0.4295, 0.8494], ["H", "4g", 0.1669, 0.1449, 0.5312], ["H", "4g", 0.3099, 0.3975, 0.3135], ["H", "4g", 0.3922, -0.0245, 0.0602], ["H", "4g", 0.488, 0.3262, 0.9405], ["O", "2e", 0, 0.4064, 0.25], ["N", "4g", 0.0368, 0.0809, 0.9913], ["N", "4g", 0.208, 0.3592, 0.8956]], "relaxed_in": "r²SCAN+rVV10", "starting_structure": "a measured one from the Crystallography Open Database"}, "ground_state": {"method": "r²SCAN+rVV10", "program": "dft", "energy_above_hull_meV_per_atom": 220, "magnetic_order": "none"}, "notes_on_the_results": {"notes": ["By Löwdin's projections, N1's p orbital along the axis of Vzz holds 1.52 electrons, and the two across it 1.13 each on average; N2's p orbital along the axis of Vzz holds 1.50 electrons, and the two across it 1.25 each on average. These counts move charge from anions to cations, so they compare only between sites with like neighbours, and to about 0.03 electron. In our tests such counts followed large changes of a gradient, but not always those of about 10%.", "Where the asymmetry is near 1, Vzz's sign and axis say little.", "The remaining notes are on the crystal's structure and ground state.", "Its volume ends 8% smaller than in the measured structure from which it began. The calculation leaves out thermal and zero-point expansion.", "In our tests on crystals of molecules, so narrow a gap in r²SCAN+rVV10 was typically 25 to 40% narrower than HSE06's, which may itself be too narrow."]}, "run_times": {"this_property": ["r²SCAN+rVV10 single point with electric field gradients (54 atoms, 90 k-points): 16 s on 16 vCPUs (Intel Xeon).", "r²SCAN+rVV10 single point (54 atoms, 90 k-points): 29 s on 16 vCPUs (Intel Xeon).", "Together these used 12 vCPU-minutes."]}}